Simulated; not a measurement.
{"formula": "Cu2(OH)3Cl", "space_group": "Pnma", "property": "relaxed structure and formation energy", "method": {"name": "r²SCAN", "program": "dft", "known_error": "On oxides and halides in our tests, it missed measured formation enthalpies by 0.07 eV per atom and volumes by 1% on average. Its competing phases and elements may have used any of our builds. Put on one zero, their energies agreed within 0.13 meV per atom in nine of ten, but about one magnetic run in fifty ended in another state."}, "notes": ["The hull is built from a list of measured and predicted phases of these elements, in the same method. Most of those were relaxed by a learned potential and then loosely by DFT, which in a few left the potential's cell as it was.", "In our tests the cohesive energies of 22 transition metals missed by 0.4 eV per atom on average, and a compound carries its elements' errors in proportion.", "The formation energy leaves out zero-point energy, which matters with so much hydrogen.", "A label such as Cu1 counts that element's sites, in the structure's order.", "The formation energy is relative to fcc Cu, O₂ molecules, H₂ molecules and Cl₂ molecules.", "r²SCAN can choose the wrong magnetic order, or give one to a crystal that really has none."], "caution": "Some of these results are doubtful; see the notes after them.", "structure": {"cell": {"a": 6.015, "b": 6.902, "c": 9.066}, "sites": [["Cu", "4a", 0, 0, 0], ["Cu", "4c", 0.1865, 0.25, 0.2568], ["O", "4c", 0.144, 0.25, 0.9941], ["O", "8d", 0.0626, 0.5679, 0.7894], ["H", "4c", 0.2944, 0.25, 0.9545], ["H", "8d", 0.0765, 0.0459, 0.7253], ["Cl", "4c", 0.1408, 0.25, 0.5617]], "relaxed_in": "r²SCAN", "before_relaxation": {"source": "a measured one from the Crystallography Open Database", "space_group": "Pnma", "cell": {"a": 6.03, "b": 6.865, "c": 9.12}, "sites": [["Cu", "4a", 0, 0, 0], ["Cu", "4c", 0.1906, 0.25, 0.2553], ["O", "4c", 0.1498, 0.25, 0.9982], ["O", "8d", 0.0594, 0.5651, 0.7879], ["H", "4c", 0.3049, 0.25, 0.9852], ["H", "8d", 0.0669, 0.0334, 0.7279], ["Cl", "4c", 0.1482, 0.25, 0.5556]]}}, "values": {"formation_energy_eV_per_atom": -0.917, "energy_above_hull_meV_per_atom": 0, "cohesive_energy_eV_per_atom": 3.65, "band_gap_eV": 1.1, "gap_is_direct": false, "least_direct_gap_eV": 1.15, "density_g_per_cm3": 3.77, "volume_Å3_per_atom": 10.45, "magnetic_order": "antiferromagnetic", "kind_of_order_is_decided_in_this_method": true, "net_moment_μB_per_formula_unit": 0.0, "dimensions_of_bonding": 3, "is_polar": false, "nearest_neighbours_Å": {"O–H": 0.97, "Cu–O": 1.93, "H–Cl": 2.08}, "neighbours": {"Cu1": "4 O (2 at 1.93 and 2 at 2.00 Å) and 2 Cl at 2.82 Å [CuO₄Cl₂ octahedron, uneven bonds, angles 78 to 102°]", "Cu2": "5 O (2 at 1.99, 2 at 2.00 and 1 at 2.40 Å) and 1 Cl at 2.78 Å [CuO₅Cl octahedron, uneven bonds, angles 73 to 103°]", "O1": "1 H at 0.97 Å and 3 Cu (2 at 1.93 and 1 at 2.40 Å, the nearest two 127° apart)", "O2": "1 H at 0.98 Å and 3 Cu (1 at 1.99 and 2 at 2.00 Å)", "H1 and H2": "1 O at 0.97 to 0.98 Å, facing 1 Cl at 2.08 to 2.09 Å (O–H···Cl 162 to 169°)", "Cl": "3 H (2 at 2.08 and 1 at 2.09 Å) (bonded to other atoms) and 3 Cu (1 at 2.78 and 2 at 2.82 Å)"}, "shortest_distances_of_other_pairs_Å": {"Cu–Cu": 3.01}, "lowest_mixture_of_other_formulas": [{"formula": "Cu(OH)Cl", "space_group": "P2_1/c", "share_of_atoms": 0.444, "formation_energy_eV_per_atom": -0.878, "structure_is_from": "the Materials Project"}, {"formula": "H2O", "space_group": "Cmc2_1", "share_of_atoms": 0.333, "formation_energy_eV_per_atom": -1.045, "structure_is_from": "the Materials Project"}, {"formula": "CuO", "space_group": "C2/c", "share_of_atoms": 0.222, "formation_energy_eV_per_atom": -0.771, "structure_is_from": "the Materials Project"}], "energy_above_that_mixture_meV_per_atom": -7}, "measured": ["Measured at an unlisted temperature: a = 6.030 Å, b = 6.865 Å and c = 9.120 Å (Parise and Hyde, Acta Crystallographica C, 1986; COD 9007718). The relaxed volume is 0.3% smaller. In the measured cell, the relaxed fractional coordinates put every atom but H within 0.08 Å of its measured place, and every H within 0.29 Å. A measured place of H is often rough, above all where it was found with X-rays, which hardly see H and put it too near the atom that it is bonded to.", "The measured magnetic order is antiferromagnetic, on a mineral crystal, at low temperature (quoted by Zhao et al., arXiv:1904.03798, 2019).", "The measured Néel temperature is 9 K, on a mineral crystal (quoted by Zhao et al., arXiv:1904.03798, 2019).", "A real order can be non-collinear, or repeat over a longer distance than any of the few arrangements that are calculated.", "Measured: density 3.76 g/cm³ (atacamite).", "Measured: density 3.75 g/cm³ (atacamite).", "Measured: density 3.7 g/cm³ (atacamite).", "Measured: formation enthalpy -396.2 kcal/mol for Cu4Cl2(OH)6 (atacamite).", "Measured: volume 10.49 Å³/atom (diffraction).", "Measured: volume 10.48 Å³/atom (diffraction)."], "notes_on_the_results": {"notes": ["DFT reaches this structure both by itself and after a learned potential has taken the relaxation's first steps. No distortion of lower symmetry was looked for, except any that an order of spins or orbitals brings, so the crystal may be unstable against one.", "Through its 4 O and 2 Cl, Cu1 shares edges with 6 Cu. Through its 5 O and 1 Cl, Cu2 shares edges with 6 Cu.", "Another structure of this formula, one from the Materials Project in space group P2_1/c, is level with the crystal, and has nearly the same volume.", "The relaxed crystal is itself among the listed phases, one from the Materials Project, and the Materials Project or the COD lists a sample in its space group.", "In its magnetic order, a distortion shifts atoms by up to 0.02 Å, which is averaged out in the structure that is given.", "The band gap is indirect, from a point near k = (0, 0, 0.25) to the zone-boundary point k = (0.5, 0, 0). The least direct gap lies at a point near k = (0.5, 0, 0.37). Here k is in the reciprocal axes of the conventional cell.", "Without a U, the gap in r²SCAN of a compound with moments on an open d shell can be several times too narrow."]}, "run_times": {"relaxation_and_ground_state": ["The learned potential PET-MAD, first guess at the structure, which DFT may not use (36 atoms): 21 s on 4 vCPUs (AMD EPYC).", "r²SCAN single point, 3 runs (36 atoms): from 24 s (36 k-points, light settings) to 37 s (24 k-points, spin-polarised) on 4 vCPUs (Intel Xeon), summing to 97 s.", "r²SCAN single point, 42 runs (spin-polarised): from 8 s (36 atoms, 36 k-points, light settings) to 68 s (36 atoms, 96 k-points) on 16 vCPUs, summing to 17 min.", "r²SCAN relaxation, 7 runs (36 atoms, spin-polarised): from 20 s (60 k-points, 4 steps) to 68 s (72 k-points, 6 steps) on 16 vCPUs, summing to 5.2 min.", "r²SCAN single point with band energies, 3 runs (36 atoms, 96 k-points, spin-polarised): from 50 s (bands at 69 k-points) to 84 s (bands at 37 k-points) on 16 vCPUs, summing to 3.2 min.", "Together these used 6.8 vCPU-hours."]}}